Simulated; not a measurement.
{"title": "Diffusion of V through hexagonal MoC, by Mo vacancies", "series": ["Guests in hexagonal MoC, on the Mo site", "V in conducting carbides, on a metal's site"], "method": "Plane-wave PAW DFT in our DFT code, in a neutral periodic cell of the ideal crystal, of fixed size, at 0 K, with no zero-point energy or spin–orbit coupling. The learned potential PET-OMat-S 1.0 proposed starting structures, and gives none of the values. r²SCAN relaxed them with quicker settings: a 2×2×2 k-mesh, a smearing of 0.2 eV, coarser grids, larger cores for a host's late metals, and plane waves that fade out around 390 eV. r²SCAN's energies are single points at those structures, on a 6×6×6 mesh (interpolated from a coarser one) with that cutoff at 450 eV and a search for lower electronic and magnetic states, and are extrapolated from a smearing of 0.1 eV to none. PBEsol, RPBE and optB86b-vdW gave single points on the coarse mesh, with spin only where r²SCAN has moments and with those structures stretched to each one's own lattice, and take r²SCAN's correction for the mesh.", "search": "The potential found 21 forms and tried 98 paths between them. r²SCAN then made 16 relaxations, screened the saddles that could matter by single points, and made 6 climbing-image elastic bands, from bent starts. No saddle's vibrations were calculated. The search allows one vacancy, within 5.1 Å of the guest, and at most one host atom on a wrong site, so it leaves out clusters of vacancies. This is diffusion through the perfect lattice, while in a real film grain boundaries are often much faster.", "definitions": "The migration barrier is the highest saddle of the lowest path found on which the guest can travel without end, over the defect's lowest form. The pair has to travel as a whole, so the vacancy must also get round the guest, or leave it and come back. A binding energy is positive where the two attract. The activation energies are the highest saddle over the lone guest on its site, with and without the cost of making the vacancy, and hold at low temperature while few guests are paired. But where a vacancy costs less than the binding energy, most guests on these sites are paired in equilibrium, so the one with equilibrium vacancies counts from the pair, and equals the migration barrier. Clusters aren't allowed for. A guest that prefers another sort of site has to pay that difference too. A removed host atom goes to a reservoir at either of two limits. Each is where the host meets that pure element (body-centred cubic Mo; diamond) or, if that comes first, where the other element's vacancies cost nothing. Each method has its own limits, which are named as in r²SCAN. These are outer bounds, which ignore antisites, the host's other compounds and any that the guest would form. A relaxation volume is by how much the defect would swell the crystal at a fixed shape (which the bulk modulus also assumes), and directions are on the conventional cell's three axes.", "known_errors": "Against measurements, the main method's activation energies with equilibrium vacancies, taken at a pure element's chemical potential or midway between the two and not at these records' narrower limits, were 51% off on average (2.25 eV, and at worst 101% too high, for Mo in MoSi₂) for 10 cases in TiC, ZrC, NbC, NiAl, MoSi₂, TiSi₂, CoSi₂ and TiN, and 9 were too high. That misses our mark for the values. The other functionals erred alike. The cell's size and the search's limits explain a part. The rest, which wasn't tested, is probably that real samples are off stoichiometry, and diffuse by clusters of defects or along boundaries. So diffusion in a real film may be many decades faster. The barrier wasn't checked apart from the other terms. In tests, a final mesh 1.6 times as dense moved 9 barriers by 0.01 eV on average (0.4% of their size, and 0.03 eV at most), and 21 vacancies' formation energies by 0.03 eV on average (1.4% of their size, and 0.13 eV at most). Cells of twice the size moved 14 barriers by 0.09 eV on average (3.0% of their size, and 0.39 eV at most), and 12 vacancies' formation energies by 0.07 eV on average (2.3% of their size, and 0.29 eV at most). VASP in our DFT code's place moved 7 barriers by 0.01 eV on average (0.3% of their size, and 0.02 eV at most), and 4 vacancies' formation energies by 0.01 eV on average (0.3% of their size, and 0.02 eV at most). The search can miss a lower path or form. Of 53 routes that a test searched again, twice as hard and with other potentials, 4 ended with a saddle or a resting form over 0.1 eV lower, and 2 with one that much higher, by up to 23% of the barrier. Binding energies are less sure in proportion. The denser mesh moved 7 of them by 0.03 eV on average (9% of their size, and 0.06 eV at most), and the larger cells moved 10 by 0.04 eV (10%, and 0.14 eV at most).", "host": {"name": "hexagonal MoC", "structure": "WC type", "space_group": "P-6m2 (187)", "r²SCAN lattice constants, Å": [2.912, 2.912, 2.817], "r²SCAN bulk modulus, GPa": 365, "supercell": "128 sites, at least 11.27 Å from their images", "formation energy, eV per atom": {"r²SCAN": -0.21, "PBEsol": -0.23, "RPBE": -0.18, "optB86b-vdW": -0.23}, "r²SCAN mean Bader charges, e": {"Mo": 1.34, "C": -1.34}, "r²SCAN chemical potentials, in eV from the pure elements'": {"Mo-rich": {"Mo": 0.0, "C": -0.43}, "C-rich": {"Mo": -0.43, "C": 0.0}}}, "values": {"migration barrier, eV": {"r²SCAN": 2.85, "PBEsol": 3.03, "RPBE": 2.79, "optB86b-vdW": 2.93}, "vacancy's formation energy, eV": {"against pure Mo": {"r²SCAN": 5.99, "PBEsol": 6.28, "RPBE": 5.59, "optB86b-vdW": 6.09}, "Mo-rich": {"r²SCAN": 5.99, "PBEsol": 6.28, "RPBE": 5.59, "optB86b-vdW": 6.09}, "C-rich": {"r²SCAN": 5.56, "PBEsol": 5.83, "RPBE": 5.22, "optB86b-vdW": 5.64}}, "activation energy with equilibrium vacancies, eV": {"Mo-rich": {"r²SCAN": 8.72, "PBEsol": 9.21, "RPBE": 8.27, "optB86b-vdW": 8.93}, "C-rich": {"r²SCAN": 8.29, "PBEsol": 8.76, "RPBE": 7.9, "optB86b-vdW": 8.48}}, "binding energy of the lowest pair, eV": {"r²SCAN": 0.12, "PBEsol": 0.1, "RPBE": 0.11, "optB86b-vdW": 0.1}, "activation energy at a fixed concentration of vacancies, eV": {"r²SCAN": 2.73, "PBEsol": 2.93, "RPBE": 2.69, "optB86b-vdW": 2.84}, "r²SCAN binding energy of a pair 5.04 Å apart, eV": 0.03, "the path's highest hop that moves the guest": {"in which": "the guest moves 2.9 Å", "its top over the lowest pair, eV": {"r²SCAN": 2.26, "PBEsol": 2.45, "RPBE": 2.23, "optB86b-vdW": 2.37}}, "directions": "That barrier is for travel within the (0 0 1) plane or any equivalent. A vacancy that goes further than 5.1 Å from the guest wasn't tried, and might open more directions at that barrier.", "migration barrier in all three dimensions (an upper bound), eV": {"r²SCAN": 3.33, "PBEsol": 3.45, "RPBE": 3.21, "optB86b-vdW": 3.35}, "agreement": "r²SCAN, PBEsol, RPBE and optB86b-vdW put the migration barrier from 2.79 to 3.03 eV, a spread of 8% of r²SCAN's value."}, "rates": {"about": "Each is log₁₀ of a rate in s⁻¹, as ν exp(−E/kT) with that functional's energy. ν is 4.2 THz, the frequency in a sine-shaped well of the limiting hop's r²SCAN height, length and mass. That leaves out the entropy and the number of equivalent hops, which can add two or more decades, and an error of 0.1 eV is 0.75 decades at 400 °C.", "one pair's passages over the highest saddle": {"100 °C": {"r²SCAN": -25.9, "PBEsol": -28.3, "RPBE": -25.1, "optB86b-vdW": -27.0}, "400 °C": {"r²SCAN": -8.7, "PBEsol": -10.0, "RPBE": -8.3, "optB86b-vdW": -9.3}, "800 °C": {"r²SCAN": -0.8, "PBEsol": -1.6, "RPBE": -0.5, "optB86b-vdW": -1.2}}}, "the lowest form, in r²SCAN": {"form": "The guest is on a site of Mo, 0.04 Å from its centre. Empty site: Mo (2.9 Å from the guest).", "guest's nearest atoms' distances, Å": {"C": [2.14, 2.14, 2.16, 2.16, 2.2, 2.2]}, "guest's Bader charge, e": 1.5, "guest's Bader volume, Å³": 8.4, "guest's moment, μB": 0.0, "relaxation volume, Å³": -4.2, "atoms around the guest (x y z from it, Å)": "C 1.40 -0.73 1.44; C 1.40 -0.73 -1.44; C -0.04 1.65 1.40; C -0.04 1.65 -1.40; C -1.48 -0.85 1.39; C -1.48 -0.85 -1.39; Mo -0.04 -0.01 2.79; Mo -0.04 -0.01 -2.79; Mo 2.82 -0.03 0.00; Mo 1.41 2.50 0.00; Mo -1.49 2.50 0.00; Mo -1.47 -2.55 0.00; Mo -2.94 -0.01 0.00"}, "the highest saddle, in r²SCAN": {"on a hop in which": "an atom of Mo moves 2.83 Å", "that atom's nearest atoms' distances, Å": {"C": [1.94, 1.94, 2.46, 2.46, 2.48, 2.48], "Mo": [2.46]}, "guest's nearest atoms' distances, Å": {"C": [2.15, 2.15, 2.16, 2.16, 2.17, 2.17]}, "guest's Bader charge, e": 1.49, "guest's Bader volume, Å³": 8.4, "guest's moment, μB": 0.0, "relaxation volume, Å³": -1.8, "atoms around the guest (x y z from it, Å)": "C 0.04 1.65 -1.39; C 0.04 1.65 1.39; C -1.41 -0.86 -1.39; C -1.41 -0.86 1.39; C 1.38 -0.80 -1.47; C 1.38 -0.80 1.47; Mo 0.03 -0.02 2.81; Mo 0.03 -0.02 -2.81; Mo 2.46 -1.45 0.00; Mo -1.41 2.49 0.00; Mo -2.87 -0.03 0.00; Mo 1.54 2.46 0.00; Mo -1.37 -2.56 0.00"}, "path": {"about": "Energies here are r²SCAN's with the quicker settings, over form A, which is the lowest with the final ones. These hops can be repeated without end, and each round advances the guest by 2.52 Å along [1 2 0] on average.", "forms": {"A": {"energy, eV": 0.0, "form": "The guest is on a site of Mo, 0.04 Å from its centre. Empty site: Mo (2.9 Å from the guest)."}}, "hops": [{"from": "A", "to": "A", "in which": "an atom of Mo moves 2.83 Å", "top, eV": 2.87}, {"from": "A", "to": "A", "in which": "an atom of Mo moves 2.86 Å", "top, eV": 2.59}, {"from": "A", "to": "A", "in which": "the guest moves 2.9 Å", "top, eV": 2.28}]}, "run_times": ["r²SCAN relaxation of the perfect supercell, in our DFT code (128 atoms): 54 s on 16 vCPUs (AMD EPYC).", "r²SCAN single points at the full cutoff, on the fine mesh with a search for lower electronic states, and on the coarse mesh, in our DFT code, 2 runs (127 to 128 atoms): 450 to 935 s each on 16 vCPUs (AMD EPYC, Intel Xeon).", "single points in PBEsol, RPBE, optB86b-vdW, in our DFT code, 2 runs (127 to 128 atoms): 96 to 112 s each on 8 vCPUs (AMD EPYC).", "relaxations of a reference crystal or molecule in each functional, in our DFT code, 8 runs (1 to 8 atoms): 5 to 15 s each on 8 vCPUs (AMD EPYC).", "a search for forms and paths with the learned potential PET-OMat-S 1.0, which only proposes structures (127 atoms): 1,099 s on 8 vCPUs (Intel Xeon).", "a stretch of the search for the lowest path, which is many r²SCAN relaxations and elastic bands, in our DFT code (127 atoms): 133 s on one H100.", "r²SCAN single points at the full cutoff, on the fine mesh with a search for lower electronic states, and on the coarse mesh, in our DFT code, 7 runs (127 to 128 atoms): 30 to 45 s each on one H100.", "single points in PBEsol, RPBE, optB86b-vdW, in our DFT code, 2 runs (127 to 128 atoms): 11 to 30 s each on one H100.", "a search for single sites' forms with the learned potential PET-OMat-S 1.0, which only proposes structures, 2 runs (127 to 128 atoms): 124 to 419 s each on 4 vCPUs (AMD EPYC).", "r²SCAN relaxations of one site, in our DFT code, 2 runs (127 to 128 atoms): 198 to 503 s each on 8 vCPUs (AMD EPYC, AMD EPYC 9755)."]}